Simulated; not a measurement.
{"formula": "CaY2HfN4", "space_group": "P2/m", "property": "plasma frequency and Fermi velocity", "method": {"name": "r²SCAN", "program": "The DFT code and BoltzTraP2 26.3.1", "known_error": "In our tests on 28 metals, its plasma frequencies missed the measured ones by 13% in the median and were mostly too high, most of all in the magnets Fe and FeSn, at 1.7 and 2.6 times the measured."}, "caution": "Some of these results are doubtful; see the notes after them.", "structure": {"cell": {"a": 5.829, "b": 3.386, "c": 5.889, "beta": 108.99}, "sites": [["Ca", "1a", 0, 0, 0], ["Y", "1e", 0.5, 0.5, 0], ["Y", "1g", 0.5, 0, 0.5], ["Hf", "1f", 0, 0.5, 0.5], ["N", "2m", 0.2366, 0, 0.7317], ["N", "2n", 0.245, 0.5, 0.2717]], "relaxed_in": "r²SCAN", "starting_structure": "a calculated one from the Alexandria database"}, "values": {"plasma_frequency_eV": null, "rms_fermi_velocity_1e5_m_per_s": null, "resistivity_times_mean_free_path_1e-16_ohm_m2": null}, "ground_state": {"method": "r²SCAN", "program": "dft", "energy_above_hull_meV_per_atom": 95, "magnetic_order": "none"}, "notes_on_the_results": {"notes": ["BoltzTraP2 interpolated the bands from 10220 irreducible k-points. The sums over the Fermi surface are at 300 K, without spin–orbit coupling. The plasma frequency is Drude's, unscreened. All electrons are taken to have one mean free path λ, which isn't calculated. Correlations that make electrons heavier are left out. The figures below failed a check, so they are only a guide, and aren't given as values.", "The plasma frequency is 0.31 eV along b, 0.28 along [101] and 0.12 along [10−1], with a root mean square of 0.25. The root-mean-square velocity is 2.32 × 10⁵ m/s. On their own k-mesh, these sums have 0.006 states per eV and atom at the Fermi level.", "The resistivity times λ is 1300 × 10⁻¹⁶ Ω m² along b, 1700 at 2° from [101] and 6000 along [10−1], with a harmonic mean of 2000. A product of over 999 isn't given as a value, since it is only rough, and the k-mesh's noise can make it far too low.", "With under 0.02 states per eV and atom at the Fermi level the sums are unsure, since the k-meshes may miss or misjudge such small pockets of carriers. The valence and conduction bands overlap by next to nothing, if at all, so the number of carriers depends strongly on the temperature.", "A plasma frequency under 0.2 eV may be mostly the k-mesh's noise.", "The remaining notes are on the crystal's structure and ground state.", "The ground state's bands, in r²SCAN, touch or overlap only slightly, and that functional can close a real gap."]}, "run_times": {"this_property": ["r²SCAN single point with band energies, 14 runs (8 atoms, 384 k-points): from 9 s (bands at 320 k-points) to 26 s (bands at 2,044 k-points) on 16 vCPUs (AMD EPYC), summing to 4.0 min.", "BoltzTraP2, band interpolation and Boltzmann transport, 3 runs (8 atoms, 5 bands): from 3 s (200 irreducible k-points) to 9 s (1,380 irreducible k-points) on 4 vCPUs (AMD EPYC), summing to 15 s.", "BoltzTraP2, band interpolation and Boltzmann transport, 2 runs (8 atoms, 5 bands): 29 s (3,620 irreducible k-points) and 4.1 min (10,220 irreducible k-points) on 32 vCPUs.", "Together these used 3.5 vCPU-hours."]}}